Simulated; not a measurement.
{"formula": "CsNd(SeO3)2", "space_group": "C2/c", "property": "effective masses", "method": {"name": "r²SCAN without spin–orbit coupling or phonons, as the bare bands' conductivity masses, averaged over each edge's carriers at 300 K", "program": "Our DFT code and BoltzTraP2 26.3.1"}, "notes": ["A carrier's mass is the harmonic mean over directions.", "The distance to the next band is the least at one k-point, among the states within 0.1 eV of the edge.", "Real 4f levels, which are left out, can lie within the gap, and then take the place of a band edge.", "Coordinates of k are in the reciprocal axes of the conventional cell.", "The remaining notes are on the crystal's structure and ground state.", "Nd is calculated as trivalent, with its 4f electrons held in the core, so their moment and levels are left out. Its PAW file is pslibrary's, regenerated with an added f projector that was set by agreement with VASP.", "The gap in r²SCAN is usually too narrow, but the 4f levels that are left out, above all Pr's and Tb's, can really lie inside a wide gap, and make the real one narrower still."], "caution": "Some of these results are doubtful; see the notes after them.", "values": {"electron_mass_mₑ": 2.0, "electron_masses_by_direction_mₑ": {"at 16° from the normal to the bc plane": 0.94, "at 16° from c": 4.0, "along b": 5.5}, "electron_density_of_states_mass_mₑ": 5.1, "effective_density_of_conduction_states_at_300_K_per_cm3": 2.9e+20, "conduction_bottom_at": "near k = (0.35, 0.32, −0.35)", "distance_to_the_next_conduction_band_eV": 0.1, "hole_mass_mₑ": 3.8, "hole_masses_by_direction_mₑ": {"at 5° from a": 1.6, "along b": 7.0, "at 5° from the normal to the ab plane": 22}, "hole_density_of_states_mass_mₑ": 5.2, "effective_density_of_valence_states_at_300_K_per_cm3": 2.9e+20, "valence_top_at": "zone-boundary point k = (0, 1, 0)", "distance_to_the_next_valence_band_eV": 0.0}, "structure": {"cell": {"a": 8.95, "b": 10.738, "c": 7.941, "beta": 109.34}, "sites": [["Cs", "4e", 0, 0.1611, 0.25], ["Nd", "4e", 0, 0.5562, 0.25], ["Se", "8f", 0.2086, 0.121, 0.804], ["O", "8f", 0.093, 0.3916, 0.0668], ["O", "8f", 0.1798, 0.2729, 0.7494], ["O", "8f", 0.2326, 0.0508, 0.6235]], "relaxed_in": "r²SCAN", "starting_structure": "a calculated one from the Alexandria database"}, "ground_state": {"method": "r²SCAN", "program": "our DFT code", "energy_above_hull_meV_per_atom": 0, "magnetic_order_without_4f_moments": "none"}, "notes_on_the_results": {"on_the_method": {"known_error": "We have no test on bands as narrow as its holes', whose masses depend strongly on the functional, and whose real carriers often hop as small polarons."}}, "run_times": {"this_property": ["Our DFT code, r²SCAN single point with band energies, 5 runs (20 atoms, 30 k-points): from 12 s (bands at 52 k-points) to 68 s (bands at 320 k-points) on 16 vCPUs (Intel Xeon), summing to 3.6 min.", "Our DFT code, r²SCAN single point with band energies (20 atoms, 30 k-points, bands at 1 k-point): 10 s on 4 vCPUs (Intel Xeon).", "BoltzTraP2, band interpolation and Boltzmann transport (20 atoms, 8 bands, 555 irreducible k-points): 9 s on 4 vCPUs (Intel Xeon).", "Together these used 59 vCPU-minutes."]}}